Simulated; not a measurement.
{"formula": "AgSn2GeTe4", "space_group": "P2/m", "property": "electric field gradients and quadrupole couplings", "method": {"name": "r²SCAN+rVV10", "program": "dft", "known_error": "In our tests on 74 crystals, 83 quadrupole couplings of various elements lay typically 10% from the measured ones, and within 25% four times in five, though small ones can be far off."}, "notes": ["The gradients are for atoms at rest. Vzz is the tensor's principal value of largest size. A coupling is the size of eQVzz/h, for the isotope's tabulated quadrupole moment Q (Stone, IAEA, INDC(NDS)-0833, 2021). A site's number counts its element's sites in the structure's order.", "Spin–orbit coupling is left out, which can move the gradients at and beside Sn and Te. In our tests it moved some heavy elements' by next to nothing, and Bi's in Bi₂Se₃ by over half."], "caution": "Some of these results are doubtful; see the notes after them.", "structure": {"cell": {"a": 7.43, "b": 4.283, "c": 7.46, "beta": 109.65}, "sites": [["Ag", "1a", 0, 0, 0], ["Sn", "1e", 0.5, 0.5, 0], ["Sn", "1g", 0.5, 0, 0.5], ["Ge", "1f", 0, 0.5, 0.5], ["Te", "2m", 0.2355, 0, 0.743], ["Te", "2n", 0.2355, 0.5, 0.2462]], "relaxed_in": "r²SCAN+rVV10", "starting_structure": "a calculated one from the Alexandria database"}, "values": {"sites": {"Ag": {"Vzz_1e21_V_per_m2": 0.77, "asymmetry": 0.2}, "Sn1": {"Vzz_1e21_V_per_m2": -0.76, "asymmetry": 0.55}, "Sn2": {"Vzz_1e21_V_per_m2": -0.79, "asymmetry": 0.86}, "Ge": {"Vzz_1e21_V_per_m2": -0.67, "asymmetry": 0.06, "Vzz_axis": "at 79° to its shortest bond (to Te)", "isotope": "73Ge", "quadrupole_coupling_size_MHz": 3.18, "highest_NQR_line_MHz": 0.53}, "Te1": {"Vzz_1e21_V_per_m2": -4.98, "asymmetry": 0.14}, "Te2": {"Vzz_1e21_V_per_m2": 4.28, "asymmetry": 0.79}}}, "ground_state": {"method": "r²SCAN+rVV10", "program": "dft", "energy_above_hull_meV_per_atom": 20, "magnetic_order": "none"}, "notes_on_the_results": {"notes": ["At Ge, a coarser mesh of k-points changes the gradient by 7%.", "By Löwdin's projections, Ge's p orbital along the axis of Vzz holds 0.74 electrons, and the two across it 0.73 each on average. These counts move charge from anions to cations, so they compare only between sites with like neighbours, and to about 0.03 electron. In our tests an imbalance of under 0.2 electron followed the gradient poorly.", "At Ag, Sn1, Sn2, Te1 and Te2, a coarser mesh of k-points may change the gradient by up to a quarter, or by 0.04 × 10²¹ V/m² where it is small.", "Where the asymmetry is near 1, Vzz's sign and axis say little."]}, "run_times": {"this_property": ["r²SCAN+rVV10 single point with electric field gradients, 2 runs (8 atoms): 28 s (864 k-points) and 40 s (1,760 k-points) on 16 vCPUs (AMD EPYC).", "r²SCAN+rVV10 single point (8 atoms, 384 k-points): 19 s on 16 vCPUs (AMD EPYC).", "Together these used 23 vCPU-minutes."]}}